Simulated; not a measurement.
{"formula": "NiWO4", "space_group": "C2/m", "property": "band gap and magnetic moments under pressure", "method": {"name": "r²SCAN+U (U = 2.4 eV on Ni and 3 eV on W), from cells of slightly less and more volume with the shape and atoms relaxed, at 0 K", "program": "dft", "known_error": "In our tests of r²SCAN on nine mostly stiff crystals without moments, the gap's dE/d ln V was on average 1.0 eV from the measured one and its dE/dP 7 meV per GPa, though a soft crystal's error per GPa can be many times that, and those tests say nothing of a magnet's slopes."}, "notes": ["The slopes leave out spin–orbit coupling, which can change them.", "The remaining notes are on the crystal's structure and ground state.", "In our tests on oxides of divalent Mn or Ni, the gap in r²SCAN with a U was mostly too narrow, by up to 1.8 eV.", "r²SCAN+U can choose the wrong magnetic order, or give one to a crystal that really has none."], "caution": "Some of these results are doubtful; see the notes after them.", "structure": {"cell": {"a": 9.634, "b": 8.781, "c": 7.724, "beta": 114.43}, "sites": [["Ni", "4g", 0, 0.1876, 0], ["Ni", "4i", 0.1873, 0, 0.3429], ["W", "4h", 0, 0.2152, 0.5], ["W", "4i", 0.2159, 0, 0.8631], ["O", "4i", 0.1516, 0, 0.0627], ["O", "4i", 0.1501, 0, 0.5866], ["O", "8j", 0.0049, 0.1503, 0.7392], ["O", "8j", 0.1564, 0.3369, 0.5768], ["O", "8j", 0.162, 0.3439, 0.0794]], "relaxed_in": "r²SCAN+U (U = 2.4 eV on Ni and 3 eV on W)", "starting_structure": "a guess, made by putting other elements into another crystal's structure, and relaxing or resizing it with learned potentials"}, "values": {"gap_slope_with_pressure_meV_per_GPa": null, "gap_slope_with_log_volume_eV": null, "least_direct_gap_slope_with_log_volume_eV": 0.77, "log_moment_slope_with_log_volume": -0.03, "hydrostatic_bulk_modulus_GPa": 146}, "measured": ["Measured on NiWO4 (monoclinic wolframite, P2/c): bulk modulus 137 GPa (powder, high-pressure synchrotron XRD)."], "ground_state": {"method": "r²SCAN+U", "program": "dft", "energy_above_hull_meV_per_atom": 35, "band_gap_eV": 3.72, "band_gap_with_spin_orbit_eV": 3.66, "magnetic_order": "ferromagnetic", "kind_of_order_is_decided_in_this_method": false}, "notes_on_the_results": {"notes": ["With 2% less and more volume (steps of 0.02 in ln V), and the shape and atoms relaxed, in the same magnetic order, the pressure changes by +3.06 and −2.76 GPa, which is a bulk modulus of 146 GPa. Each 1% of volume changes a by 0.33%, b by 0.38% and c by 0.26%, and the angles too.", "The r²SCAN+U gap changes by −23 meV when squeezed and by +7 meV when stretched. Those make no single slope. The squeezed side alone gives a dE/d ln V of 1.13 eV and the stretched side 0.37, and neither counts as a result.", "The least direct gap changes by −18 meV when squeezed and by +13 meV when stretched, so its dE/d ln V is 0.77 eV and its dE/dP is −5.3 meV per GPa.", "The integral of the spin density's size, which is 0.34 μB per atom, changes by +0.05% when squeezed and by −0.05% when stretched, so d ln m/d ln V is −0.03. The net moment doesn't change.", "A slope of under 1 eV in the volume is within the method's error, so even its sign is unsure.", "The remaining notes are on the crystal's structure and ground state.", "The crystal lies 35 meV per atom above another structure of this formula, a measured one (COD 8103678) in space group P2/c.", "The magnetic order is undecided, since the lowest states are too close to rank with confidence.", "The gap depends on the order: in r²SCAN+U and on the same k-points, another state, with opposed spins and no net moment, has a gap that is 0.25 eV wider."]}, "run_times": {"this_property": ["r²SCAN+U relaxation in a fixed cell, 7 runs (24 atoms, 147 k-points, spin-polarised): from 45 s (3 steps) to 80 s (5 steps) on 16 vCPUs (AMD EPYC), summing to 7.6 min.", "r²SCAN+U single point with band energies, 3 runs (24 atoms, 147 k-points, bands at 48 k-points, spin-polarised): 29 to 34 s each on 16 vCPUs (AMD EPYC), summing to 96 s.", "Together these used 2.5 vCPU-hours."]}}